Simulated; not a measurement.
{"formula": "V", "space_group": "Im-3m", "property": "phonon-limited electrical resistivity", "method": {"name": "Harmonic phonons and their coupling to the electrons by linear response in r²SCAN, without spin–orbit coupling, and then the Boltzmann equation, whose result our own script scales to the converged plasma energy", "program": "dft", "known_error": "In our tests it gave 0.8 to 1.4 times the measured resistivities of 15 elements, and over twice that of Cd."}, "notes": ["The mesh of phonons stands for a supercell 15 Å wide. The electrons' smearing of 0.4 eV, with which the phonons were calculated, can hide a weak charge-density wave.", "In our tests on 20 superconductors, λ in r²SCAN was typically 1.5 times the value inferred from experiment."], "caution": "Some of these results are doubtful; see the notes after them.", "values": {"resistivity_300K_microohm_cm": 28, "resistivity_rise_300K_percent_per_K": 0.37, "resistivity_77K_microohm_cm": 4.1, "resistivity_of_8nm_wire_along_best_of_three_axes_300K_microohm_cm": 32, "current_weighted_mean_free_path_300K_nm": 1.5, "drude_lifetime_300K_fs": 2.6, "electronic_thermal_conductivity_by_wiedemann_franz_300K_W_per_m_K": 26, "plasma_energy_eV": 8.2, "root_mean_square_fermi_speed_1e6_m_per_s": 0.46, "states_of_both_spins_at_fermi_level_per_eV_per_atom": 1.65, "electron_phonon_coupling_lambda": 1.75, "transport_electron_phonon_coupling": 1.65, "phonon_energy_below_which_half_of_the_transport_coupling_lies_meV": 20}, "measured": ["The measured resistivity is 19.7 μΩ cm, at 293 K (quoted by Wikipedia).", "A measured resistivity includes scattering by defects, and in a magnet by spins.", "Measured: electron–phonon coupling constant 0.6 (empirical, from tunnelling or Tc measurements).", "Measured: electron–phonon coupling constant 0.82 (inversion of superconducting tunnelling spectra).", "Measured: plasma energy 5.29 eV (from infrared Drude fit, optical).", "Measured: plasma energy 5.16 eV (Drude fit by eye to infrared optical constants).", "Measured: resistivity 19.9 μΩ cm (295 K, residual resistivity subtracted).", "Measured: resistivity 20 μΩ cm (bcc, 300 K).", "Measured: resistivity 19.7 μΩ cm (293 K)."], "structure": {"cell": {"a": 2.982}, "sites": [["V", "2a", 0, 0, 0]], "relaxed_in": "r²SCAN", "starting_structure": "a measured one from the Crystallography Open Database"}, "ground_state": {"method": "r²SCAN", "program": "dft", "energy_above_hull_meV_per_atom": 0, "magnetic_order": "none"}, "notes_on_the_results": {"notes": ["In μΩ cm, the resistivity is 1207 times the transport coupling, λ_tr, over the square of the plasma energy in eV, times 0.95 for how fully 300 K excites the phonons, and times 0.99 for the rest: the current favours the states that scatter least, and the bands change within kT of the Fermi level. The rise with temperature and the value at 77 K are by Ziman's formula, which at 77 K lay 10 to 80% above the full Boltzmann equation in our tests.", "The mean free path is so short that a real crystal's resistivity would begin to saturate, below the value given. The wire is a square one, whose walls scatter every electron diffusely.", "The mean free path isn't scaled to the converged plasma energy, and its convergence with the mesh for the Fermi surface wasn't checked. With an eighth of the points on the mesh for the Fermi surface, the resistivity comes out within 1%, and the wire's differs by 1%. The full mesh's density of states is within 3% of the converged one. The phonons' own mesh wasn't refined.", "Its λ is over 1.3, and one so large is often overstated. In our test, three compounds with one got about two to four times the λ that measurements give. The resistivity rises with λ. Spin fluctuations are left out, and if they are strong here they would add to the resistivity."]}, "run_times": {"this_property": ["r²SCAN single point (1 atom, 9×9×9 k-mesh): 1 s on 4 vCPUs (AMD EPYC).", "r²SCAN relaxation, 2 runs (1 atom, 3 steps): 2 s (19×19×19 k-mesh) and 7 s (26×26×26 k-mesh) on 4 vCPUs.", "r²SCAN DFPT electron–phonon coupling with its ground state, Boltzmann resistivity and Eliashberg equations (1 atom, 18×18×18 k-mesh, 6×6×6 q-mesh, 46×46×46 fine k- and q-mesh): 20 min on 16 vCPUs (Intel Xeon).", "Together these used 5.2 vCPU-hours."]}}